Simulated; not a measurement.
{"formula": "Ba3MgSn2", "space_group": "Ibam", "property": "Mössbauer parameters", "of": {"nucleus": "119Sn"}, "method": {"name": "r²SCAN", "program": "dft", "known_error": "In our tests its isomer shifts missed 27 measured ones by 0.12 mm/s on average, and its splittings were typically a quarter off, and too large for tin(II)."}, "notes": ["The parameters are for atoms at rest. Velocities are for the γ ray of 23.87 keV. The splitting has the sign of eQVzz, for the excited level's tabulated quadrupole moment Q of −132 mb (Stone, IAEA, INDC(NDS)-0833, 2021).", "The isomer shift is against CaSnO₃ or SnO₂, from the density at the nucleus by a straight line that is fitted to the measured shifts of 27 sites. How well it ranks similar crystals hasn't been tested.", "Spin–orbit coupling is left out, which can move the gradients at and beside Sn. In our tests it moved some heavy elements' by next to nothing, and Bi's in Bi₂Se₃ by over half."], "caution": "The crystal's structure or ground state is in some doubt; see the notes after the results.", "values": {"sites": {"Sn": {"isomer_shift_mm_per_s": 1.92, "quadrupole_splitting_mm_per_s": -0.93, "Vzz_1e21_V_per_m2": 10.3, "asymmetry": 0.75, "Vzz_axis": "at 37° to its shortest bond (to Mg)"}}}, "structure": {"cell": {"a": 8.237, "b": 16.09, "c": 7.333}, "sites": [["Ba", "4a", 0, 0, 0.25], ["Ba", "8j", 0.1884, 0.3229, 0], ["Mg", "4b", 0.5, 0, 0.25], ["Sn", "8j", 0.2116, 0.6091, 0]], "relaxed_in": "r²SCAN", "starting_structure": "a calculated one from the Alexandria database"}, "ground_state": {"method": "r²SCAN", "program": "dft", "energy_above_hull_meV_per_atom": 82, "magnetic_order": "none"}, "notes_on_the_results": {"notes": ["By Löwdin's projections, Sn's valence shell holds 1.45 s and 3.52 p electrons, of which the p orbital along the axis of Vzz holds 1.16 electrons, and the two across it 1.18 each on average. These counts move charge from anions to cations, so they compare only between sites with like neighbours, and to about 0.03 electron. In our tests an imbalance of under 0.2 electron followed the gradient poorly. In a few test crystals an s electron was worth about +3.6 mm/s of shift, and a p electron −0.4.", "The remaining notes are on the crystal's structure and ground state.", "In r²SCAN, a gap as narrow as this crystal's is often half the real one, or less."]}, "run_times": {"this_property": ["r²SCAN single point with electric field gradients (12 atoms, 75 k-points): 19 s on 4 vCPUs (AMD EPYC).", "r²SCAN single point (12 atoms, 75 k-points): 26 s on 4 vCPUs (AMD EPYC).", "Together these used 3.0 vCPU-minutes."]}}